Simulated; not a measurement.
{"formula": "MnGa2WO8", "space_group": "Cmmm", "property": "effective masses", "method": {"name": "r²SCAN+U without spin–orbit coupling or phonons, as the bare bands' conductivity masses, averaged over each edge's carriers at 300 K", "program": "The DFT code and BoltzTraP2 26.3.1", "known_error": "We have no test on magnets, whose masses depend strongly on the functional and the U."}, "notes": ["A carrier's mass is the harmonic mean over directions.", "The distance to the next band is the least at one k-point, among the states within 0.1 eV of the edge.", "The moments are held in their order, which a real crystal may have lost at 300 K. Another order, even of nearly the same energy, can halve or double a heavy mass.", "These masses can depend strongly on the U, and with the same U two codes differed by a quarter in one of our tests. Real carriers in such a crystal may hop as small polarons, which are left out.", "The remaining notes are on the crystal's structure and ground state.", "In our tests on oxides, the gap in r²SCAN with a U missed measured ones by 0.5 eV on average, and was about as often too wide as too narrow.", "r²SCAN+U can choose the wrong magnetic order, or give one to a crystal that really has none."], "values": {"electron_mass_mₑ": 0.75, "electron_masses_by_direction_mₑ": {"along c": 0.53, "along a": 0.6, "along b": 2.3}, "electron_density_of_states_mass_mₑ": 0.85, "effective_density_of_conduction_states_at_300_K_per_cm3": 2e+19, "distance_to_the_next_conduction_band_of_its_spin_eV": 0.45, "hole_mass_mₑ": 2.0, "hole_masses_by_direction_mₑ": {"along a": 1.5, "along b": 2.3, "along c": 2.8}, "hole_density_of_states_mass_mₑ": 2.0, "effective_density_of_valence_states_at_300_K_per_cm3": 7.2e+19, "distance_to_the_next_valence_band_of_its_spin_eV": 0.32}, "structure": {"cell": {"a": 6.316, "b": 6.622, "c": 5.853}, "sites": [["Mn", "2a", 0, 0, 0], ["Ga", "4l", 0, 0.5, 0.242], ["W", "2d", 0, 0, 0.5], ["O", "4g", 0.297, 0, 0], ["O", "4h", 0.3037, 0, 0.5], ["O", "8n", 0, 0.1884, 0.2526]], "relaxed_in": "r²SCAN+U (U = 1.7 eV on Mn and 3 eV on W)", "starting_structure": "a calculated one from the Alexandria database"}, "ground_state": {"method": "r²SCAN+U", "program": "dft", "energy_above_hull_meV_per_atom": 41, "magnetic_order": "antiferromagnetic"}, "notes_on_the_results": {"notes": ["The magnetic cell is twice as large as the crystal's primitive cell. That folds the bands, so the next band can be the same one, brought from another wavevector."]}, "run_times": {"this_property": ["r²SCAN+U single point with band energies, 5 runs (24 atoms, 144 k-points, spin-polarised): from 32 s (bands at 65 k-points) to 76 s (bands at 320 k-points) on 16 vCPUs (AMD EPYC), summing to 4.5 min.", "BoltzTraP2, band interpolation and Boltzmann transport (24 atoms, 8 bands, 552 irreducible k-points): 9 s on 4 vCPUs (AMD EPYC).", "Together these used 73 vCPU-minutes."]}}